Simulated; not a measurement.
{"formula": "ScNiSb", "space_group": "F-43m", "property": "point defect", "of": {"defect": "As on Sb's site"}, "method": {"name": "r²SCAN supercell at one k-point, searched from several starting structures in PBEsol, corrected for its size, and set against HSE06's band edges", "program": "VASP 6.6.1, with our DFT code for the band edges and the permittivity, and pydefect 0.10.1 for the correction", "known_error": "This sort of defect wasn't checked systematically, but donors' levels deeper than 0.1 eV were 0.4 eV from measured ones on average, and anion vacancies' 0.6 eV; formation energies were 0.5 eV off for Schottky and Frenkel pairs, nearly all in halides, and a like calculation of neutral oxygen vacancies was 0.8 eV off."}, "notes": ["An electron that might trap itself beside it wasn't sought. Only the nearest neighbours are listed, so longer bonds may be left out."], "caution": "The crystal's structure or ground state is in some doubt; see the notes after the results.", "structure": {"cell": {"a": 6.077}, "sites": [["Sc", "4a", 0, 0, 0], ["Ni", "4c", 0.25, 0.25, 0.25], ["Sb", "4b", 0.5, 0.5, 0.5]], "relaxed_in": "r²SCAN", "starting_structure": "a calculated one from the Materials Project"}, "values": {"host_band_gap_eV": 0.39, "stable_charges": [0], "transition_levels": [], "formation_energy_with_fermi_level_at_valence_band_top_eV": {"0": 0.22}, "formation_energy_with_fermi_level_in_mid_gap_eV": 0.22, "growth_for_these_energies": {"favours_the_defect": "most", "chemical_potentials_from_elements_at_0_K_eV": {"As": -0.74, "Sb": -0.42}, "in_equilibrium_with": ["solid ScNiAs (structure by analogy)"]}}, "ground_state": {"method": "r²SCAN", "program": "our DFT code", "energy_above_hull_meV_per_atom": 0, "magnetic_order": "none"}, "notes_on_the_results": {"notes": ["Charges from +2 to −2 were calculated, in a supercell of 48 atoms whose images lie 10.5 Å apart. There, at one mean-value k-point, away from Γ, VASP relaxed 15 defect structures with PBEsol, and then, with r²SCAN, the best at each charge that the defect held. A relaxation stops, often at its first step in the second functional, once it is predicted to gain under 4 meV more in the first or 8 meV in the second, and that gain is counted. One that runs out of steps may have up to 50 meV left. The size correction (after Kumagai and Oba) uses a static permittivity of 21.", "Aligned by the mean electrostatic potential, HSE06's valence-band top lies 0.04 eV below r²SCAN's, and its conduction-band bottom 0.01 eV above r²SCAN's, whose gap is 0.34 eV with the supercell's settings. These values leave out spin–orbit coupling, which narrows the ground state's gap by 0.03 eV. Unless it is said below, a deep level stays put while those edges move, so its depth changes by that edge's shift.", "The defect is neutral at every Fermi level, with no level in the gap.", "At a charge of 0, it has 4 Ni at 2.57 Å and 6 Sc at 2.99 Å, where Sb had 4 Ni at 2.63 Å and 6 Sc at 3.04 Å.", "The remaining notes are on the crystal's structure and ground state.", "Without spin–orbit coupling, a narrow gap in r²SCAN of a compound of Sb, Te, Hg or Tl can be too wide as well as too narrow."]}, "run_times": {"this_property": ["Our DFT code, r²SCAN single point (3 atoms, 6×6×6 k-mesh): 3 s on 4 vCPUs (Intel Xeon Platinum 8488C).", "Our DFT code, HSE06 single point with band energies (3 atoms, 7×7×7 k-mesh, bands at 2 k-points): 16 s on 16 vCPUs (AMD EPYC).", "Our DFT code, r²SCAN single point with band energies (3 atoms, 7×7×7 k-mesh, bands at 4 k-points): 9 s on 4 vCPUs (AMD EPYC).", "Our DFT code, r²SCAN DFPT Γ-point phonons, permittivity and Born charges with their ground state (3 atoms, 7×7×7 k-mesh, further k-points of its own for the field's response): 14 s on 4 vCPUs (AMD EPYC).", "pydefect, finite-size charge corrections, 12 runs: 2 to 3 s each on 4 vCPUs, summing to 27 s.", "Its runs, timed or not, include those on the perfect crystal, and any on an element, but not those behind its hull of competing phases."]}}